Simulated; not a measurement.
{"formula": "Bi3(TeO6)(BO3)", "space_group": "P6_3", "property": "the gap in a hybrid whose share of exact exchange follows the crystal's screening", "method": {"name": "a dielectric-dependent hybrid, starting from the crystal as relaxed in r²SCAN", "program": "dft", "run_in": "DD-r²SCANH with spin–orbit coupling", "in_general": "DD-r²SCANH is r²SCAN with a share 1/ε∞ of exact exchange at every range. Elements beyond Ni bring spin–orbit coupling, except beside some lanthanides. Zero-point motion, narrowing wide gaps by up to 1 eV, is omitted. Allowing for both, over 39 solids (Riemelmoser et al., 2026, Nat. Commun. 17, 8323) its mean error was 0.1 eV for gaps under 4.5 eV and 0.4 above. HSE06 rivals it only below 2 eV. The DFT code gives the permittivity and the levels, and our own scripts find the band edges among them.", "caveats": ["This hybrid has no fitted number, but its authors chose r²SCAN as its base by agreement with measured band gaps, and this crystal may have been among those compared."]}, "notes": ["The DFT code calculated the crystal as relaxed in r²SCAN, with no atom moved, in the dielectric-dependent hybrid DD-r²SCANH, which here is r²SCAN with 21.1% exact exchange at every range."], "structure": {"cell": {"a": 8.798, "c": 5.87}, "sites": [["Bi", "6c", 0.0491, 0.3466, 0], ["B", "2a", 0, 0, 0.1851], ["Te", "2b", "1/3", "2/3", 0.5275], ["O", "6c", 0.079, 0.1799, 0.6798], ["O", "6c", 0.1249, 0.5842, 0.7161], ["O", "6c", 0.2141, 0.7538, 0.3395]], "relaxed_in": "r²SCAN", "starting_structure": "a measured one from the Crystallography Open Database"}, "values": {"band_gap_by_DD-r²SCANH_in_eV": 4.31, "excess_of_the_least_direct_gap_over_the_band_gap_by_DD-r²SCANH_in_eV": 0.07, "electronic_permittivity_by_r²SCAN": 4.75}, "notes_on_the_results": {"notes": ["That share is the inverse of the electronic permittivity, which by perturbation theory in r²SCAN is 4.75, the mean of the principal values 4.74, 4.74 and 4.75.", "Band gap in DD-r²SCANH, with spin–orbit coupling: 4.31 eV, indirect, from a point near k = (0, 0, 0.16) to Γ. At their nearest, the two edges' k-points lie 0.17 Å⁻¹ apart. The least direct gap is 4.38 eV, at a point near k = (0, 0, 0.1). Without the coupling the band gap is 4.77 eV. The change that the coupling makes was found on a coarser k-mesh. Here k is in the reciprocal axes of the conventional cell."]}, "run_times": {"this_calculation": ["r²SCAN DFPT permittivity and Born charges with their ground state (28 atoms, 36 k-points, further k-points of its own for the field's response): 35 s on 16 vCPUs (AMD EPYC).", "r²SCAN-based global hybrid single point with band energies, 2 runs (28 atoms): 2.8 min (12 k-points, bands at 8 k-points) and 3.7 min (36 k-points, bands at 6 k-points) on 16 vCPUs (AMD EPYC).", "r²SCAN-based global hybrid+SOC single point with band energies (28 atoms, 12 k-points, bands at 3 k-points): 4.8 min on 32 vCPUs (Intel Xeon).", "Together these used 4.5 vCPU-hours."]}}